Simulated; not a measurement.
{"series": "Sb on Ga in α-Ga₂O₃", "what_changes": "the dopant's concentration, and with it the shape of its ordered array", "about": "These values are gathered from the members' own records, and the series may have further members that aren't given here. A pair of members is compared in the methods that have both. The methods disagree on it if two put it in opposite orders, each by more than any stated margin, and it's otherwise too close to tell if one is within that margin. Signs are counted likewise. A percentage is null where the mean size is within the margin. Agreement between methods doesn't show that they're right.", "quantities": [{"quantity": "free electrons for each dopant, with holes negative", "methods_and_checks": ["Plane-wave PAW calculations in VASP 6.6.1 (our patched build) of ordered supercells with the undoped lattice, on r²SCAN's structures (with rVV10 in a layered host), with no spin–orbit coupling. Our own script unfolds their bands onto the host's."], "members": [{"member": "1.56% of the Ga sites (6.5×10²⁰ cm⁻³)", "note": "In r²SCAN and LAK a band edge isn't well defined. In TASK other states lie between the host's edges, so the cell's own gap is narrower.", "r²SCAN": 0.0, "TASK": 0.0, "LAK": 0.0}, {"member": "3.12% of the Ga sites (1.3×10²¹ cm⁻³)", "note": "In HSE06, r²SCAN, TASK and LAK a band edge isn't well defined.", "HSE06": 0.0, "r²SCAN": 0.0, "TASK": 0.0, "LAK": 0.0}, {"member": "6.25% of the Ga sites (2.6×10²¹ cm⁻³)", "note": "In HSE06, r²SCAN, TASK and LAK a band edge isn't well defined.", "HSE06": 0.0, "r²SCAN": 0.0, "TASK": 0.0, "LAK": 0.0}], "agreement": {"margin": 0.15, "all methods": {"on_each_member's_sign": {"agree": 0, "disagree": 0, "too_close_to_tell": 3}, "on_each_pair's_order": {"agree": 0, "disagree": 0, "too_close_to_tell": 3}}, "TASK against r²SCAN": {"on_each_member's_sign": {"agree": 0, "disagree": 0, "too_close_to_tell": 3}, "on_each_pair's_order": {"agree": 0, "disagree": 0, "too_close_to_tell": 3}, "mean_difference": 0.0, "mean_absolute_difference_as_percent_of_the_mean_size": null, "mean_absolute_difference_in_changes_between_members_as_percent_of_their_mean_size": null}, "LAK against r²SCAN": {"on_each_member's_sign": {"agree": 0, "disagree": 0, "too_close_to_tell": 3}, "on_each_pair's_order": {"agree": 0, "disagree": 0, "too_close_to_tell": 3}, "mean_difference": 0.0, "mean_absolute_difference_as_percent_of_the_mean_size": null, "mean_absolute_difference_in_changes_between_members_as_percent_of_their_mean_size": null}, "HSE06 against r²SCAN": {"on_each_member's_sign": {"agree": 0, "disagree": 0, "too_close_to_tell": 2}, "on_each_pair's_order": {"agree": 0, "disagree": 0, "too_close_to_tell": 1}, "mean_difference": 0.0, "mean_absolute_difference_as_percent_of_the_mean_size": null, "mean_absolute_difference_in_changes_between_members_as_percent_of_their_mean_size": null}}}, {"quantity": "the gap between the cell's own filled and empty bands, at the undoped lattice, in eV", "methods_and_checks": ["Plane-wave PAW calculations in VASP 6.6.1 (our patched build) of ordered supercells with the undoped lattice, on r²SCAN's structures (with rVV10 in a layered host), with no spin–orbit coupling. Our own script unfolds their bands onto the host's. It's over the k-points that were run, and counts the dopant's own bands. It's negative where they overlap, and isn't given where the carriers are clearly free or a band is partly filled. "], "members": [{"member": "1.56% of the Ga sites (6.5×10²⁰ cm⁻³)", "note": "In r²SCAN and LAK a band edge isn't well defined. In TASK other states lie between the host's edges, so the cell's own gap is narrower.", "r²SCAN": 1.21, "TASK": 1.92, "LAK": 1.363}, {"member": "3.12% of the Ga sites (1.3×10²¹ cm⁻³)", "note": "In HSE06, r²SCAN, TASK and LAK a band edge isn't well defined.", "HSE06": 2.046, "r²SCAN": 1.27, "TASK": 1.956, "LAK": 1.42}, {"member": "6.25% of the Ga sites (2.6×10²¹ cm⁻³)", "note": "In HSE06, r²SCAN, TASK and LAK a band edge isn't well defined.", "HSE06": 2.373, "r²SCAN": 1.577, "TASK": 2.228, "LAK": 1.726}], "agreement": {"margin": 0.01, "all methods": {"on_each_member's_sign": {"agree": 3, "disagree": 0}, "on_each_pair's_order": {"agree": 3, "disagree": 0}}, "TASK against r²SCAN": {"on_each_member's_sign": {"agree": 3, "disagree": 0}, "on_each_pair's_order": {"agree": 3, "disagree": 0}, "mean_difference": 0.682, "mean_absolute_difference_as_percent_of_the_mean_size": 50.5, "mean_absolute_difference_in_changes_between_members_as_percent_of_their_mean_size": 16.1}, "LAK against r²SCAN": {"on_each_member's_sign": {"agree": 3, "disagree": 0}, "on_each_pair's_order": {"agree": 3, "disagree": 0}, "mean_difference": 0.151, "mean_absolute_difference_as_percent_of_the_mean_size": 11.1, "mean_absolute_difference_in_changes_between_members_as_percent_of_their_mean_size": 1.1}, "HSE06 against r²SCAN": {"on_each_member's_sign": {"agree": 2, "disagree": 0}, "on_each_pair's_order": {"agree": 1, "disagree": 0}, "mean_difference": 0.786, "mean_absolute_difference_as_percent_of_the_mean_size": 55.2, "mean_absolute_difference_in_changes_between_members_as_percent_of_their_mean_size": 6.5}}}, {"quantity": "the lattice's mean linear strain over the dopants' density, in Å³", "methods_and_checks": ["r²SCAN in VASP 6.6.1 (our patched build): the stress of an ordered supercell, relaxed at the undoped lattice, over the host's stiffness. Against measured lattices, for 17 dopants in Si, Ge, diamond, GaAs, GaSb and two oxides, the median error in the strain over the dopants' density was 0.25 Å³, or 9%, with every sign right, which passed our check. In those oxides, Nb's in SrTiO₃ was 1% too large, and Sn's in In₂O₃ 37% too small. It has no layered host."], "members": [{"member": "1.56% of the Ga sites (6.5×10²⁰ cm⁻³)", "note": "In r²SCAN and LAK a band edge isn't well defined. In TASK other states lie between the host's edges, so the cell's own gap is narrower.", "r²SCAN": 3.86}, {"member": "3.12% of the Ga sites (1.3×10²¹ cm⁻³)", "note": "In HSE06, r²SCAN, TASK and LAK a band edge isn't well defined.", "r²SCAN": 3.89}, {"member": "6.25% of the Ga sites (2.6×10²¹ cm⁻³)", "note": "In HSE06, r²SCAN, TASK and LAK a band edge isn't well defined.", "r²SCAN": 3.94}]}]}